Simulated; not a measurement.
{"formula": "RaSrYNbO6", "space_group": "C2/c", "property": "relaxed structure and formation energy", "method": {"name": "r²SCAN", "program": "dft", "known_error": "On oxides and halides in our tests, it missed measured formation enthalpies by 0.07 eV per atom and volumes by 1% on average."}, "notes": ["A learned potential took the relaxation's first steps, and DFT finished it. No distortion of lower symmetry was looked for, except any that an order of spins or orbitals brings, so the crystal may be unstable against one.", "The values with spin–orbit coupling rest on a further run, with no atom moved. All the others leave it out.", "The hull is built from a list of measured and predicted phases of these elements, in the same method. Most of those were relaxed by a learned potential and then loosely by DFT, which in a few left the potential's cell as it was.", "In our tests the cohesive energies of 22 transition metals missed by 0.4 eV per atom on average, and a compound carries its elements' errors in proportion.", "A label such as O1 counts that element's sites, in the structure's order.", "Nearly all the compounds of Ra from which the hull is built are copies of like elements' compounds, so a missing competing phase is likelier than usual.", "Radium has no stable isotope, so this crystal is radioactive.", "In a wide-gap oxide of Ti, V, Nb, Ta, Mo or W, the gap in r²SCAN is typically 0 to 15% below the measured edge of absorption, by our tests."], "structure": {"cell": {"a": 8.408, "b": 8.448, "c": 8.403, "beta": 90.05}, "sites": [["Ra", "4e", 0, 0.5053, 0.25], ["Sr", "4e", 0, 0.0089, 0.25], ["Y", "4c", 0.25, 0.25, 0], ["Nb", "4d", 0.25, 0.25, 0.5], ["O", "8f", 0.015, 0.226, 0.5377], ["O", "8f", 0.2113, 0.2395, 0.2649], ["O", "8f", 0.2342, 0.4854, 0.4974]], "relaxed_in": "r²SCAN", "before_relaxation": {"source": "a guess, made by putting other elements into another crystal's structure, with its cell estimated from like compounds, by learned potentials and a fit to DFT's volumes", "space_group": "P-1", "cell": {"a": 5.96, "b": 5.968, "c": 8.413, "alpha": 89.7, "beta": 89.78, "gamma": 89.93}, "sites": [["Ra", "2i", 0.0043, 0.5061, 0.2503], ["Sr", "2i", 0.4973, 0.9873, 0.7502], ["Y", "1a", 0, 0, 0], ["Y", "1h", 0.5, 0.5, 0.5], ["Nb", "1b", 0, 0, 0.5], ["Nb", "1e", 0.5, 0.5, 0], ["O", "2i", 0.0544, 0.9793, 0.7352], ["O", "2i", 0.2236, 0.2475, 0.489], ["O", "2i", 0.2478, 0.2811, 0.0068], ["O", "2i", 0.2565, 0.7862, 0.4626], ["O", "2i", 0.2917, 0.7618, 0.0365], ["O", "2i", 0.4662, 0.5409, 0.7647]]}}, "values": {"formation_energy_eV_per_atom": -3.332, "energy_above_hull_meV_per_atom": 29, "cohesive_energy_eV_per_atom": 6.42, "band_gap_eV": 3.6, "gap_is_direct": true, "least_direct_gap_eV": 3.6, "density_g_per_cm3": 6.58, "volume_Å3_per_atom": 14.92, "magnetic_order": "none", "formation_energy_with_spin_orbit_eV_per_atom": -3.331, "band_gap_with_spin_orbit_eV": 3.6, "least_direct_gap_with_spin_orbit_eV": 3.6, "dimensions_of_bonding": 3, "is_polar": false, "nearest_neighbours_Å": {"Nb–O": 1.99, "Y–O": 2.24, "Sr–O": 2.64, "Ra–O": 2.87}, "neighbours": {"Ra": "12 O at 2.87 to 3.38 Å [distorted RaO₁₂ cuboctahedron]", "Sr": "12 O (4 at 2.64 to 2.67 and 8 at 3.04 to 3.33 Å) [distorted SrO₁₂ cuboctahedron]", "Y": "6 O (2 at 2.24, 2 at 2.25 and 2 at 2.26 Å) [YO₆ octahedron]", "Nb": "6 O (2 at 1.99, 2 at 2.00 and 2 at 2.01 Å) [NbO₆ octahedron]", "O1": "1 Nb at 2.01 Å, 1 Y at 2.26 Å, 2 Sr at 2.67 and 3.04 Å and 2 Ra at 2.89 and 3.38 Å", "O2": "1 Nb at 2.00 Å, 1 Y at 2.25 Å, 2 Sr at 2.64 and 3.33 Å and 2 Ra at 2.87 and 3.13 Å", "O3": "1 Nb at 1.99 Å, 1 Y at 2.24 Å, 2 Ra at 2.87 and 2.90 Å and 2 Sr at 3.06 and 3.08 Å"}, "shortest_distances_of_other_pairs_Å": {"Sr–Nb": 3.6, "Sr–Y": 3.6, "Ra–Y": 3.62, "Ra–Nb": 3.62}, "lowest_mixture_of_other_formulas": [{"formula": "Ra2YNbO6", "space_group": "Fm-3m", "share_of_atoms": 0.5, "formation_energy_eV_per_atom": -3.332, "structure_is_by_analogy": true}, {"formula": "Sr2YNbO6", "space_group": "P2_1/c", "share_of_atoms": 0.5, "formation_energy_eV_per_atom": -3.388, "structure_is_from": "the Materials Project"}], "energy_above_that_mixture_meV_per_atom": 29}, "notes_on_the_results": {"notes": ["The crystal's relaxation began in space group P-1 with 20 atoms in the primitive cell, and ended within 0.03 Å of the higher symmetry of space group C2/c.", "Through its 12 O, Ra shares faces with 2 Ra, 4 Sr, 4 Y and 4 Nb, and corners with 4 Ra and 8 Sr. Through its 12 O, Sr shares faces with 4 Ra, 2 Sr, 4 Y and 4 Nb, and corners with 8 Ra and 4 Sr. Through its 6 O, Y shares faces with 4 Ra and 4 Sr, and corners with 6 Nb. Through its 6 O, Nb shares faces with 4 Ra and 4 Sr, and corners with 6 Y.", "The formation energy is relative to bcc Ra, fcc Sr (ferromagnetic in r²SCAN, unlike the real metal; the moments lower that metal by about 8 meV per Sr atom), hcp Y (ferromagnetic in r²SCAN, unlike the real metal; the moments lower that metal by about 40 meV per Y atom), bcc Nb and O₂ molecules.", "Another structure of this formula, one built by analogy with a form of BaSrYNbO₆, in space group P222, lies 4 meV per atom below the crystal, which counts as a tie, and has nearly the same volume.", "No moments survive from a start with parallel spins.", "The band gap is direct, at the zone-boundary point k = (0, 1, 0). Here k is in the reciprocal axes of the conventional cell."]}, "run_times": {"relaxation_and_ground_state": ["The learned potential PET-MAD, first guess at the structure, which DFT may not use (20 atoms): 9 s on 4 vCPUs (AMD EPYC).", "r²SCAN single point (20 atoms, 36 k-points, spin-polarised): 43 s on 16 vCPUs (Intel Xeon).", "r²SCAN single point (20 atoms, 24 k-points): 23 s on 4 vCPUs (Intel Xeon).", "r²SCAN relaxation, 2 runs (20 atoms): 72 s (140 k-points, 2 steps) and 2.0 min (36 k-points, 10 steps) on 16 vCPUs (Intel Xeon).", "r²SCAN single point with band energies, 3 runs (20 atoms, 36 k-points): from 17 s (bands at 38 k-points) to 35 s (bands at 131 k-points) on 16 vCPUs (Intel Xeon), summing to 71 s.", "r²SCAN+SOC single point with band energies (20 atoms, 24 k-points, bands at 13 k-points): 79 s on 16 vCPUs (Intel Xeon).", "Together these used 1.7 vCPU-hours."]}}